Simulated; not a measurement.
{"formula": "LaYPd4Si4", "space_group": "P4/mmm", "property": "electric field gradients and quadrupole couplings", "method": {"name": "r²SCAN", "program": "our DFT code", "known_error": "In our tests on 74 crystals, 83 quadrupole couplings of various elements lay typically 10% from the measured ones, and within 25% four times in five, though small ones can be far off."}, "notes": ["The gradients are for atoms at rest. Vzz is the tensor's principal value of largest size. A coupling is the size of eQVzz/h, for the isotope's tabulated quadrupole moment Q (Stone, IAEA, INDC(NDS)-0833, 2021). A site's number counts its element's sites in the structure's order.", "The gradient at Pd is what is left of large parts that cancel. In our repeats of gradients over 0.3 × 10²¹ V/m² that passed our other checks, our DFT code's and VASP's sizes differed by over a quarter at 3 of 36 sites of Pd and 12 of 55 of Pt."], "caution": "Some of these results are doubtful; see the notes after them.", "values": {"sites": {"La": {"Vzz_1e21_V_per_m2": 1.38, "asymmetry": 0.0, "Vzz_axis": "along c", "isotope": "139La", "quadrupole_coupling_size_MHz": 6.87, "highest_NQR_line_MHz": 1.47}, "Y": {"Vzz_1e21_V_per_m2": -1.22, "asymmetry": 0.0}, "Pd": {"Vzz_1e21_V_per_m2": 1.28, "asymmetry": 0.01, "isotope": "105Pd", "quadrupole_coupling_size_MHz": 20.4, "highest_NQR_line_MHz": 6.13}, "Si1": {"Vzz_1e21_V_per_m2": 0.35, "asymmetry": 0.0}, "Si2": {"Vzz_1e21_V_per_m2": 2.11, "asymmetry": 0.0}}}, "structure": {"cell": {"a": 4.22, "c": 9.91}, "sites": [["La", "1a", 0, 0, 0], ["Y", "1d", 0.5, 0.5, 0.5], ["Pd", "4i", 0, 0.5, 0.2559], ["Si", "2g", 0, 0, 0.3824], ["Si", "2h", 0.5, 0.5, 0.122]], "relaxed_in": "r²SCAN", "starting_structure": "a guess, made by putting other elements into another crystal's structure, and relaxing or resizing it with learned potentials"}, "ground_state": {"method": "r²SCAN", "program": "our DFT code", "energy_above_hull_meV_per_atom": 3, "magnetic_order": "none"}, "notes_on_the_results": {"notes": ["At Y, Pd, Si1 and Si2, a coarser mesh of k-points may change the gradient by up to a quarter, or by 0.04 × 10²¹ V/m² where it is small."]}, "run_times": {"this_property": ["Our DFT code, r²SCAN single point with electric field gradients (10 atoms, 2,250 k-points): 12 s on 16 vCPUs (AMD EPYC).", "Our DFT code, r²SCAN single point with electric field gradients (10 atoms, 1,024 k-points): 24 s on 4 vCPUs (AMD EPYC).", "Together these used 4.8 vCPU-minutes."]}}